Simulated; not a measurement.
{"fragment": "cyclo[CH(SiCl)CHCHCHCH]", "formula": "SiC5H5Cl", "face": "HfSi(210)", "about": "Part of a network of reactions for the thermal atomic layer deposition of HfSi on itself. The slab was cut from the crystal at rev-vdW-DF2's lattice (a = 6.878, b = 3.778, c = 5.234 Å), and is 6.0 Å thick, with its lowest 42% of atoms held and Si outermost. In rev-vdW-DF2 it had the lowest surface energy of 39 endings of 9 low-index faces that aren't polar, each in its smallest cell, at chemical potentials midway between those of the film's equilibria with its two neighbouring solids. In rev-vdW-DF2's tests of this slab with Cl, CO and an adatom, a finer k-mesh than the energies' moved an energy of adsorption by up to 0.004 eV (0.2%), a wider cell (where the site was the same) by 0.009 eV (0.5%), and more held layers by 0.07 eV (4.1%), where the percentages are of those energies' mean size.", "method": "Plane-wave PAW DFT. rev-vdW-DF2 made the structures and vibrations, from starts that learned potentials proposed, and r²SCAN+rVV10, optB88-vdW and RPBE are single points on those structures. optB88-vdW is close kin to rev-vdW-DF2, so their agreement shows little, and RPBE has no dispersion, so it binds large fragments too weakly. A star marks what is adsorbed. Each fragment is alone in its cell on a clean face, where a film that grows is crowded and rough. Energies are electronic, with no zero-point energy unless they say so. The slab is Hf24Si24, with its lowest 20 atoms held, in a cell of 1.07 nm² by 22.5 Å, with a dipole correction. Its k-mesh is 2×2 shifted for structures and 3×3 for energies, which are extrapolated from a Gaussian smearing of 0.2 eV. Each energy had a search for lower electronic states. rev-vdW-DF2's also tested for a magnet, and the other methods have spin only where it found one. Free molecules and solids were relaxed in rev-vdW-DF2 too, in cells and meshes of their own, and each method has one cutoff for them and the slab. Atoms count as bonded within 1.22 times the sum of their covalent radii plus 0.1 Å, and hollows of different stacking aren't told apart. Wavenumbers are with the slab held still, so by the reduced mass the stretch of a bond to one of its atoms is too low, by up to about half where that atom is much the lighter.", "search": "The learned potential PET-MAD relaxed 112 starts, which were made by docking it at random sites. It then tried 96 changes to the lowest. Another learned potential relaxed 144 more starts. DFT relaxed 5 of the proposed structures.", "known_errors": ["Against 9 binding energies of H, O and small molecules on Ru, Rh and Ir, derived from measurements, the mean absolute error was 0.33 eV (29% of the mean size) in rev-vdW-DF2, 0.49 (43%) in r²SCAN+rVV10, 0.33 (29%) in optB88-vdW and 0.29 (25%) in RPBE. In rev-vdW-DF2, all of them were too strong. RPBE's error is mostly that of NH₃ and two alkanes, which it binds too weakly or not at all. In rev-vdW-DF2, 7 differences between them of over 0.2 eV (0.61 on average) were 25% off, and 100% had the right sign. So rev-vdW-DF2 missed our pass mark (0.2 eV and 25%, with differences under 50% off and 85% right in sign). Trends between faces are barely tested. No measured case had a halogen, a precursor or a large ligand, or was on Mo or a compound.", "A random 75 early fragments were searched again, about three times as hard and from another seed. In rev-vdW-DF2 that found a state over 0.1 eV lower (3% of a mean formation energy) in 6 of them, by at most 0.8 eV. The larger ones among them had had about 50 to 65 starts on PET-MAD, where later ones have 112."], "first_starts_that_became_something_else_on_PET-MAD": {"[Cl][Si]1[CH]2[CH][CH][CH][CH]21*": 19, "cyclo[CH(Si)CHCHCHCH]* + Cl*": 12, "[CH]1[CH][CH]2[Si][CH]2[CH]1* + Cl*": 2, "cyclo[CH(CH)CH(SiCl)CHCH]*": 1, "others": 4}, "formation_energy_eV": {"reaction": "HCl(g) + SiH4(g) + 5 CH4(g) → cyclo[CH(SiCl)CHCHCHCH]* + 10 H2(g)", "rev-vdW-DF2": 3.32, "r²SCAN+rVV10": 4.06, "optB88-vdW": 3.29, "RPBE": 5.4, "range": "2.11 eV, 53% of their mean size (0.77 eV without RPBE)", "signs": "agree"}, "in_rev-vdW-DF2": {"bonded": "Cl to 1 Hf; Si to 2 Hf and 1 Si; C to 1 Hf (×2)", "bonds_to_the_slab_Å": {"Cl1–Hf(s)": [2.6], "Si2–Si(s)": [2.35], "Si2–Hf(s)": [2.59, 3.15], "C9–Hf(s)": [2.83], "C11–Hf(s)": [2.79]}, "own_bonds_Å": {"Cl1–Si2": 2.38, "Si2–C3": 1.97, "C3–C5": 1.48, "C5–C7": 1.37, "C7–C9": 1.45, "C3–C11": 1.49, "C9–C11": 1.39}, "bader_charge_e": -0.64, "bader_charges_e": {"Cl1": -0.69, "Si2": 0.71, "C3": -0.54, "C5": -0.04, "C7": -0.04, "C9": -0.12, "C11": -0.17}, "work_function_eV": {"clean": 4.4, "with_it": 4.14}, "d_band_centre_of_the_bonded_atoms_when_clean_eV": 1.4, "largest_move_of_a_slab_atom_Å": 0.22, "wavenumbers_cm-1": "54 71 88 93 134 154 156 205 223 257 282 410 554 657 708 744 795 807 853 891 899 940 983 1022 1061 1092 1198 1265 1363 1411 1505 2969 3080 3104 3111 3134", "poses_and_their_eV_above_it_on_the_structures_mesh": [["Cl to 1 Hf; Si to 2 Hf and 1 Si; C to 1 Hf (×2)", 0.0], ["Cl to 1 Hf; Si to 2 Hf and 1 Si; C to 1 Hf", 0.19], ["Cl to 1 Hf; Si to 2 Hf and 1 Si; C to 1 Hf", 0.35]], "structure_Å": "Cl1 0.00 0.00 2.29; Si2 -1.97 -1.07 1.48; C3 -3.18 -0.62 2.97; H4 -2.82 -1.22 3.81; C5 -3.27 0.84 3.19; H6 -2.44 1.45 3.55; C7 -4.50 1.29 2.79; H8 -4.83 2.33 2.78; C9 -5.29 0.16 2.35; H10 -6.35 0.20 2.09; C11 -4.53 -0.99 2.44; H12 -4.89 -2.02 2.37; Hf(s) 0.20 0.39 -0.27; Hf(s) -1.92 -2.19 -0.85; Si(s) -2.62 0.48 -0.16; Hf(s) -4.95 -0.76 -0.30"}, "run_times": ["a search for a fragment's poses with the learned potential PET-MAD (60 atoms): 399 s on 16 vCPUs (Intel Xeon).", "relaxations with a learned potential, and not DFT (60 atoms): 26 s on one shared H100.", "rev-vdW-DF2 relaxation of a slab, 6 runs (48 to 60 atoms): 69 to 252 s each on 16 vCPUs (AMD EPYC, Intel Xeon).", "rev-vdW-DF2 single point on a slab, with a search for lower electronic states, 3 runs (48 to 60 atoms): 25 to 260 s each on 16 vCPUs (Intel Xeon).", "r²SCAN+rVV10 single point on a slab, with a search for lower electronic states, 2 runs (48 to 60 atoms): 90 to 156 s each on 16 vCPUs (AMD EPYC).", "optB88-vdW single point on a slab, with a search for lower electronic states, 2 runs (48 to 60 atoms): 50 to 64 s each on 16 vCPUs (AMD EPYC, Intel Xeon).", "RPBE single point on a slab, with a search for lower electronic states, 2 runs (48 to 60 atoms): 24 to 44 s each on 16 vCPUs (AMD EPYC, Intel Xeon).", "rev-vdW-DF2 force constants of an adsorbate by finite differences in the DFT code, 2 runs (60 atoms): 541 to 738 s each on 16 vCPUs (Intel Xeon)."]}